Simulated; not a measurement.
{"formula": "ScInO3", "space_group": "R-3", "property": "relaxed structure and formation energy", "method": {"name": "r²SCAN", "program": "dft", "known_error": "On oxides and halides in our tests, it missed measured formation enthalpies by 0.07 eV per atom and volumes by 1% on average. Its competing phases and elements may have used any of our builds. Put on one zero, their energies agreed within 0.13 meV per atom in nine of ten, but about one magnetic run in fifty ended in another state."}, "notes": ["A learned potential took the relaxation's first steps, and DFT finished it. No distortion of lower symmetry was looked for, except any that an order of spins or orbitals brings, so the crystal may be unstable against one.", "The hull is built from a list of measured and predicted phases of these elements, in the same method. Most of those were relaxed by a learned potential and then loosely by DFT, which in a few left the potential's cell as it was.", "In our tests the cohesive energies of 22 transition metals missed by 0.4 eV per atom on average, and a compound carries its elements' errors in proportion.", "The formation energy is relative to hcp Sc (ferromagnetic in r²SCAN, unlike the real metal; the moments lower that metal by about 40 meV per Sc atom), tetragonal In and O₂ molecules.", "The gap in r²SCAN is typically 20 to 30% too narrow, by our tests."], "values": {"formation_energy_eV_per_atom": -2.817, "energy_above_hull_meV_per_atom": 37, "cohesive_energy_eV_per_atom": 5.81, "band_gap_eV": 3.9, "gap_is_direct": false, "least_direct_gap_eV": 4.09, "density_g_per_cm3": 5.65, "volume_Å3_per_atom": 12.21, "magnetic_order": "none", "dimensions_of_bonding": 3, "is_polar": false, "nearest_neighbours_Å": {"Sc–O": 2.07, "In–O": 2.13}, "neighbours": {"Sc": "6 O (3 at 2.07 and 3 at 2.19 Å) [ScO₆ octahedron, angles 80 to 104°]", "In": "6 O (3 at 2.13 and 3 at 2.26 Å) [InO₆ octahedron, angles 77 to 104°]", "O": "2 Sc at 2.07 and 2.19 Å and 2 In at 2.13 and 2.26 Å"}, "shortest_distances_of_other_pairs_Å": {"Sc–In": 3.06, "Sc–Sc": 3.19, "In–In": 3.21}, "lowest_mixture_of_other_formulas": [{"formula": "In2O3", "space_group": "Ia-3", "share_of_atoms": 0.5, "formation_energy_eV_per_atom": -1.851, "structure_is_from": "the Materials Project"}, {"formula": "Sc2O3", "space_group": "Ia-3", "share_of_atoms": 0.5, "formation_energy_eV_per_atom": -3.857, "structure_is_from": "the Materials Project"}], "energy_above_that_mixture_meV_per_atom": 37}, "structure": {"cell": {"a": 5.418, "c": 14.408}, "sites": [["Sc", "6c", 0, 0, 0.1455], ["In", "6c", 0, 0, 0.3579], ["O", "18f", 0.0082, 0.3029, 0.7519]], "relaxed_in": "r²SCAN", "before_relaxation": {"source": "a calculated one from the Open Quantum Materials Database", "space_group": "R-3", "cell": {"a": 5.435, "c": 14.435}, "sites": [["Sc", "6c", 0, 0, 0.1451], ["In", "6c", 0, 0, 0.358], ["O", "18f", 0.0088, 0.3034, 0.7522]]}}, "notes_on_the_results": {"notes": ["Through its 6 O, Sc shares a face with 1 In, edges with 3 Sc, and corners with 9 In. Through its 6 O, In shares a face with 1 Sc, edges with 3 In, and corners with 9 Sc.", "Another structure of this formula, one from the Materials Project in space group P6_3/mmc, lies 52 meV per atom above the crystal.", "The relaxed crystal is itself among the listed phases, one from OQMD.", "No moments survive from a start with parallel spins.", "The band gap is indirect, from a point near k = (0.51, −0.39, 0.09) to Γ. The least direct gap lies at a point near k = (0.03, 0.01, 0.07). Here k is in the reciprocal axes of the conventional cell."]}, "run_times": {"relaxation_and_ground_state": ["The learned potential PET-MAD, first guess at the structure, which DFT may not use (10 atoms): 17 s on 4 vCPUs (AMD EPYC).", "r²SCAN single point, 2 runs (10 atoms): 6 s (7×7×7 k-mesh) and 9 s (98 k-points, spin-polarised) on 4 vCPUs.", "r²SCAN relaxation (10 atoms, 98 k-points, 5 steps): 15 s on 4 vCPUs (Intel Xeon Platinum 8259CL).", "r²SCAN single point with band energies, 3 runs (10 atoms, 98 k-points): from 4 s (bands at 89 k-points) to 9 s (bands at 22 k-points) on 4 vCPUs, summing to 19 s.", "Together these used 4.4 vCPU-minutes."]}}